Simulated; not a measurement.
{"formula": "Sr3Pd2Au9", "space_group": "Immm", "property": "plasma frequency and Fermi velocity", "method": {"name": "r²SCAN", "program": "The DFT code and BoltzTraP2 26.3.1", "known_error": "In our tests on 28 metals, its plasma frequencies missed the measured ones by 13% in the median and were mostly too high, most of all in the magnets Fe and FeSn, at 1.7 and 2.6 times the measured."}, "notes": ["BoltzTraP2 interpolated the bands from 2236 irreducible k-points. The sums over the Fermi surface are at 300 K, without spin–orbit coupling. The plasma frequency is Drude's, unscreened. All electrons are taken to have one mean free path λ, which isn't calculated. Correlations that make electrons heavier are left out."], "structure": {"cell": {"a": 4.528, "b": 10.098, "c": 13.288}, "sites": [["Sr", "2a", 0, 0, 0], ["Sr", "4i", 0, 0, 0.3058], ["Pd", "4h", 0, 0.1792, 0.5], ["Au", "2d", 0.5, 0, 0.5], ["Au", "8l", 0, 0.2779, 0.1213], ["Au", "8l", 0, 0.3649, 0.3359]], "relaxed_in": "r²SCAN", "starting_structure": "a calculated one from the Alexandria database"}, "values": {"plasma_frequency_eV": 4.04, "rms_fermi_velocity_1e5_m_per_s": 6.61, "resistivity_times_mean_free_path_1e-16_ohm_m2": 21.1, "lowest_plasma_frequency_eV": 3.35, "highest_plasma_frequency_eV": 4.37, "resistivity_times_mean_free_path_along_best_axis_1e-16_ohm_m2": 17.5, "resistivity_times_mean_free_path_along_worst_axis_1e-16_ohm_m2": 34.2}, "ground_state": {"method": "r²SCAN", "program": "dft", "energy_above_hull_meV_per_atom": 32, "magnetic_order": "none"}, "notes_on_the_results": {"notes": ["The plasma frequency is 4.37 eV along a, 4.32 along b and 3.35 along c, with a root mean square of 4.04. On their own k-mesh, these sums have 0.31 states per eV and atom at the Fermi level.", "The resistivity times λ is 17.5 × 10⁻¹⁶ Ω m² along a, 18.0 along b and 34.2 along c, with a harmonic mean of 21.1."]}, "run_times": {"this_property": ["r²SCAN single point with band energies, 12 runs (14 atoms, 135 k-points): from 17 s (bands at 54 k-points) to 66 s (bands at 745 k-points) on 16 vCPUs, summing to 8.3 min.", "BoltzTraP2, band interpolation and Boltzmann transport, 5 runs (14 atoms, 5 bands): from 4 s (54 irreducible k-points) to 32 s (2,236 irreducible k-points) on 4 vCPUs (AMD EPYC), summing to 54 s.", "Together these used 2.3 vCPU-hours."]}}